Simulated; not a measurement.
{"material": "amorphous Sb₃₅Ge₁₀Se₅₅", "family": "infrared chalcogenide glasses", "design": {"base": "Se", "second": "Ge", "second_percent": 10, "third": "Sb", "third_percent": 35, "fourth": null, "fourth_percent": 0}, "nominal_atomic_percent": {"Ge": 10.0, "Sb": 35.0, "Se": 55.0}, "method": "One cell of this glass, which learned potentials quenched from the melt and DFT then relaxed. One cell's values scatter about the glass's. The melts were cooled under a load, which was chosen to bring six trial glasses near their measured densities. So fast a quench leaves more disorder than a real glass has, and the composition may really crystallise or unmix. VASP then calculated the cells in r²SCAN+rVV10 at one k-point, without spin. A cell counts as relaxed if no force is over 0.15 eV/Å. A learned potential proposes how the ions follow a strain or a field, and directions in which it slides are pinned. That can leave one cell's modulus a fifth too high. The moduli are Voigt's averages, an upper bound. Neighbours are counted within 0.4 Å of the sum of their covalent radii but not across four-membered rings, and their means are over the atoms. The mean bond length averages each kind of bond's median. The formation energy is from the elements' crystals and molecules, whose runs had their own cutoff and k-meshes, with no correction. The electrons' responses are plain r²SCAN's. The spectrum is of independent electrons on a finer mesh, with the empty bands raised by HSE06's shift. Tauc's line is fitted where α is 100,000 to 400,000 per cm. The index is at 1550 nm, from that spectrum alone. The index leaves out the defects' absorption, below the Tauc gap or under 0.25 eV in r²SCAN. A nearly gapless cell's index can be a fifth from the others'.", "check_against_measurements": {"summary": "Against measurements on chalcogenide films and glasses, this method's mean error, and its root-mean-square error in a change, were: density 3% low and 4% (32 cases, and 1 with no value); Young's modulus 14% low and 20% (32 cases); index 7% high and 11% (18 cases); dielectric constant κ 4% high and 24% (8 cases, and 2 with no value); Tauc gap 22% low and 29% (27 cases). Over amorphous materials of all sorts, they were 1% high and 2% for 50 bond lengths, and 1% high and 13% for 53 coordination numbers. Between like materials the Tauc gap did no better than predicting no change. There were too few cases to judge dielectric constant κ. No formation energy or thermal conductivity was compared.", "properties": {"density": {"bar": "met", "least_change_taken_as_resolved": "10%"}, "Young's modulus": {"bar": "missed, with an error in a change of 20%, against a bar of 13% and 44% for predicting no change", "least_change_taken_as_resolved": "22%"}, "refractive index": {"bar": "missed, with an error in a change of 11%, against a bar of 3.5% and 22% for predicting no change", "least_change_taken_as_resolved": "13%"}, "mean bond length": {"bar": "missed, with an error in a change of 2.7% among films, against a bar of 2% and 22% for predicting no change", "least_change_taken_as_resolved": "4%"}, "mean coordination number": {"bar": "missed, with an error in a change of 13% (15% among films), against a bar of 10% and 69% for predicting no change", "least_change_taken_as_resolved": "17%"}}, "failed": {"Tauc gap, between like materials": "an error in a change of 29%, against a bar of 9% and 24% for predicting no change"}}, "atoms_in_the_cell": {"Ge": 10, "Sb": 36, "Se": 56}, "density_g_per_cm3": 5.137, "youngs_modulus_gpa": 21.818, "mean_coordination": 2.608, "mean_bond_length_angstrom": 2.606, "formation_energy_ev_per_atom": -0.162, "static_dielectric_constant": 26.044, "refractive_index": 3.432, "tauc_gap_ev": 1.012, "bulk_modulus_gpa": 15.581, "shear_modulus_gpa": 8.613, "electronic_dielectric_constant": 11.017, "hse06_gap_between_levels_at_gamma_ev": 0.931, "failures": [], "structure_from_the_learned_potential": {"cubic_cell_side_angstrom": 14.382, "positions_angstrom": {"Ge": [[1.272, 5.722, 4.61], [12.799, 3.403, 4.862], [10.715, 8.02, 9.15], [12.653, 10.852, 1.617], [0.588, 9.194, 3.647], [8.48, 5.515, 8.511], [0.676, 11.425, 4.855], [6.869, 5.13, 1.965], [4.411, 12.316, 5.416], [11.525, 5.86, 10.178]], "Sb": [[14.268, 13.545, 11.595], [11.448, 10.188, 3.965], [1.744, 1.681, 9.278], [11.161, 1.776, 12.344], [0.547, 0.86, 13.878], [6.641, 13.741, 2.774], [10.155, 12.362, 6.838], [9.013, 1.689, 9.676], [12.463, 10.304, 10.613], [4.743, 7.398, 9.871], [7.778, 3.511, 11.698], [4.132, 10.762, 11.937], [0.993, 6.648, 7.166], [9.761, 12.938, 0.443], [10.592, 7.795, 13.266], [3.262, 3.879, 0.102], [4.869, 5.181, 6.245], [1.671, 2.418, 2.096], [8.425, 13.652, 11.172], [11.013, 14.278, 3.356], [6.878, 10.392, 7.838], [1.68, 11.577, 0.866], [12.152, 1.144, 8.165], [6.113, 8.754, 4.145], [10.771, 4.876, 1.404], [5.173, 0.515, 12.607], [14.22, 4.895, 12.431], [6.249, 1.321, 8.787], [2.72, 9.023, 6.97], [1.271, 1.872, 5.845], [2.226, 13.621, 4.58], [7.768, 11.238, 13.448], [7.716, 1.906, 3.575], [1.728, 7.008, 12.558], [6.003, 7.827, 13.877], [10.268, 5.921, 4.02]], "Se": [[12.942, 8.308, 12.242], [0.175, 9.313, 1.225], [13.888, 3.674, 6.948], [13.665, 5.028, 3.338], [4.238, 10.564, 3.816], [5.616, 13.596, 10.399], [13.14, 1.81, 10.585], [11.584, 13.066, 8.864], [9.883, 9.818, 10.514], [13.023, 8.235, 4.596], [11.745, 7.318, 1.131], [7.037, 4.016, 7.323], [2.565, 8.883, 9.642], [2.334, 7.612, 3.51], [9.956, 0.366, 5.749], [10.776, 5.236, 12.338], [8.456, 5.411, 0.248], [7.97, 12.744, 8.231], [5.559, 7.667, 6.567], [4.979, 6.478, 1.58], [1.129, 11.363, 12.758], [7.76, 10.314, 5.375], [5.372, 2.852, 10.74], [7.46, 9.465, 0.983], [12.619, 9.113, 8.268], [4.017, 5.916, 11.898], [11.194, 10.758, 14.15], [10.491, 3.635, 5.237], [13.813, 5.407, 9.866], [9.752, 1.782, 1.98], [1.601, 5.831, 0.549], [6.014, 2.931, 1.886], [6.188, 13.84, 5.306], [3.021, 5.263, 8.142], [7.664, 0.832, 13.295], [0.225, 0.119, 7.647], [12.742, 12.142, 5.075], [6.225, 9.348, 11.142], [8.869, 12.324, 2.977], [13.333, 1.281, 3.999], [12.714, 1.992, 0.077], [5.366, 12.374, 13.823], [2.843, 3.972, 4.066], [0.906, 10.916, 7.152], [1.702, 2.894, 12.443], [10.57, 4.364, 8.608], [3.232, 0.277, 2.382], [4.517, 11.56, 7.668], [2.332, 13.976, 10.68], [11.01, 13.596, 12.276], [9.079, 7.572, 7.454], [13.915, 12.939, 1.574], [3.747, 9.175, 13.992], [7.669, 5.769, 4.102], [3.503, 1.602, 7.37], [7.601, 6.011, 10.621]]}}, "structure_relaxed_by_dft": {"cubic_cell_side_angstrom": 14.551, "positions_angstrom": {"Ge": [[1.366, 6.005, 4.952], [13.088, 3.61, 4.83], [10.598, 7.9, 9.046], [13.172, 11.299, 1.689], [0.61, 9.437, 3.857], [8.528, 5.045, 8.428], [0.659, 11.471, 5.381], [6.986, 5.12, 1.998], [4.389, 12.375, 5.369], [11.57, 5.9, 10.199]], "Sb": [[0.286, 13.542, 11.675], [11.729, 10.54, 3.885], [1.562, 1.922, 9.338], [11.455, 1.831, 12.214], [0.711, 1.117, 13.803], [6.738, 13.822, 2.73], [10.206, 12.566, 6.826], [9.021, 1.552, 9.844], [12.201, 10.448, 10.46], [4.736, 7.489, 10.068], [7.667, 3.382, 11.766], [3.946, 10.949, 12.366], [0.597, 6.902, 7.362], [9.807, 12.928, 0.517], [10.89, 7.999, 13.339], [3.434, 4.329, 0.465], [4.326, 4.673, 7.174], [1.859, 2.554, 2.086], [8.718, 13.706, 11.436], [11.262, 14.531, 3.464], [6.74, 10.503, 7.936], [2.217, 12.836, 1.7], [12.441, 1.192, 7.952], [5.98, 8.614, 4.52], [10.898, 5.062, 1.324], [5.301, 0.273, 12.77], [14.408, 4.998, 12.535], [6.35, 1.014, 8.892], [2.565, 9.089, 7.231], [1.436, 1.873, 5.616], [2.13, 13.518, 4.596], [7.849, 11.183, 13.564], [7.86, 1.84, 3.551], [1.758, 7.167, 12.692], [5.945, 7.873, 13.844], [10.316, 6.118, 3.977]], "Se": [[13.111, 8.582, 12.096], [0.495, 9.842, 1.503], [14.234, 3.675, 6.899], [14.209, 5.177, 3.405], [4.372, 10.614, 3.806], [5.855, 13.458, 10.632], [13.377, 1.606, 10.401], [11.592, 13.393, 8.838], [9.718, 9.559, 10.564], [13.099, 8.453, 4.522], [12.118, 7.346, 0.985], [7.392, 3.438, 7.198], [2.658, 9.091, 9.886], [2.371, 7.848, 3.788], [10.003, 0.423, 5.732], [10.774, 5.503, 12.386], [8.555, 5.644, 0.29], [8.07, 12.78, 8.305], [5.233, 7.633, 6.809], [4.948, 6.308, 1.79], [1.619, 11.928, 13.309], [7.715, 10.27, 5.562], [5.337, 2.584, 10.784], [7.565, 9.402, 0.815], [12.336, 9.246, 8.124], [3.968, 5.945, 12.06], [11.532, 10.969, 14.525], [10.794, 3.901, 5.242], [13.876, 5.383, 9.973], [9.955, 1.723, 2.026], [1.561, 6.092, 0.563], [6.344, 2.85, 1.692], [6.14, 13.959, 5.222], [2.321, 5.464, 8.68], [7.811, 0.626, 13.517], [0.291, 0.183, 7.486], [12.972, 12.364, 5.246], [6.297, 9.188, 11.463], [8.91, 12.328, 2.982], [13.489, 1.5, 3.804], [12.98, 2.203, 14.316], [5.487, 12.379, 14.104], [3.216, 4.454, 4.792], [0.68, 10.94, 7.668], [1.669, 3.103, 12.259], [10.695, 4.139, 8.884], [3.547, 0.573, 1.567], [4.442, 11.771, 7.668], [2.477, 14.353, 10.497], [11.24, 13.87, 12.49], [8.959, 7.21, 7.441], [14.173, 13.508, 1.553], [3.757, 9.224, 14.326], [7.784, 5.598, 4.185], [3.529, 1.916, 7.403], [7.534, 5.679, 10.478]]}}, "run_times": ["melt and quench on a learned NEP in LAMMPS, and an anneal on PET-MAD-S 1.6, 6 runs (98 to 102 atoms): 1,357 to 1,708 s each on 4 vCPUs (AMD EPYC).", "r²SCAN+rVV10 relaxation in VASP, 6 runs (98 to 102 atoms): 1,109 to 2,164 s each on 16 vCPUs (AMD EPYC, Intel Xeon).", "r²SCAN response to a field in VASP, 4 runs (98 to 102 atoms): 2,508 to 3,272 s each on 16 vCPUs (AMD EPYC).", "r²SCAN+rVV10 force constants in VASP, 4 runs (98 to 102 atoms): 430 to 660 s each on 16 vCPUs (AMD EPYC, Intel Xeon).", "r²SCAN+rVV10 elastic constants in VASP, 6 runs (98 to 102 atoms): 871 to 1,330 s each on 16 vCPUs (AMD EPYC, Intel Xeon).", "HSE06 levels in VASP, 4 runs (98 to 102 atoms): 202 to 270 s each on 16 vCPUs (AMD EPYC).", "r²SCAN optical spectrum in VASP, 4 runs (98 to 102 atoms): 372 to 580 s each on 16 vCPUs (AMD EPYC, Intel Xeon)."]}